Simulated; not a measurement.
{"formula": "C12H14Cl2N4Pd2", "space_group": "P2_1/c", "property": "orbital make-up of the electronic states", "method": {"name": "r²SCAN+rVV10, with Löwdin's projections of the states", "program": "our DFT code", "known_error": "In our tests on 61 crystals, our DFT code and VASP agreed within 0.05 eV on a centre and 1 point on a share nine times in ten, but another choice of orbitals often changes a share by 10 to 60% of itself, and typically moves a centre by 0.1 eV, or by 0.3 for an early metal's d and 0.7 for a metal's p."}, "notes": ["Our DFT code projects the states on free atoms' orbitals, made orthogonal by Löwdin's method, and our own script averages over energy, so counts and shares are approximate.", "A shell's centre is the mean energy of the middle 80% of its filled states, over all its element's atoms, and its marks are the means around their 10% and 90% points. Its count includes its share of the bonds, so a formally empty shell has one too.", "What a shell has below the lowest energy that is counted, as in the 2s bands of N, O and F, is left out, so its count can be short.", "Energies are from the valence-band top, and states are counted down to −12 eV. A shell may have gaps between its marks, so its centre is a mean and needn't be a level. Weight in a distant band can pull a mark far out, and the centre too.", "The shares of the highest filled and the lowest empty state are means over any states that are degenerate with them. Those within 0.3 eV can differ, since a flatter band nearby can outweigh that state.", "The rest of the states lies in shells that aren't named, such as most elements' outer s, or in no orbital, as between the atoms. Most metals' empty p shells aren't projected on, so their neighbours' counts and shares take in part of that weight."], "caution": "The crystal's structure or ground state is in some doubt; see the notes after the results.", "structure": {"cell": {"a": 4.361, "b": 17.087, "c": 9.237, "beta": 94.76}, "sites": [["Pd", "4e", 0.1647, 0.1294, 0.4313], ["C", "4e", 0.2826, 0.0118, 0.6439], ["C", "4e", 0.2672, 0.5849, 0.6758], ["C", "4e", 0.3642, 0.0897, 0.6135], ["C", "4e", 0.3413, 0.5073, 0.651], ["C", "4e", 0.4106, 0.6255, 0.7942], ["C", "4e", 0.4334, 0.5298, 0.2592], ["N", "4e", 0.0511, 0.5224, 0.0536], ["N", "4e", 0.4113, 0.2321, 0.4521], ["H", "4e", 0.0936, 0.6144, 0.6043], ["H", "4e", 0.2236, 0.0251, 0.0623], ["H", "4e", 0.3546, 0.2368, 0.0407], ["H", "4e", 0.3606, 0.2348, 0.8616], ["H", "4e", 0.3352, 0.6849, 0.8122], ["H", "4e", 0.3689, 0.5896, 0.2794], ["H", "4e", 0.3573, 0.7224, 0.0387], ["Cl", "4e", 0.015, 0.688, 0.3046]], "relaxed_in": "r²SCAN+rVV10", "starting_structure": "a measured one from the Crystallography Open Database"}, "values": {"filled_shells": {"Pd 4d": {"electrons_per_atom": 8.8, "centre_eV": -1.95, "lower_mark_eV": -5.1, "upper_mark_eV": -0.5}, "C 2p": {"electrons_per_atom": 2.8, "centre_eV": -4.77, "lower_mark_eV": -9.5, "upper_mark_eV": -1.0}, "N 2p": {"electrons_per_atom": 3.7, "centre_eV": -6.27, "lower_mark_eV": -8.7, "upper_mark_eV": -2.6}, "H 1s": {"electrons_per_atom": 0.6, "centre_eV": -6.46, "lower_mark_eV": -9.2, "upper_mark_eV": -3.4}, "Cl 3p": {"electrons_per_atom": 5.6, "centre_eV": -1.93, "lower_mark_eV": -3.6, "upper_mark_eV": -1.0}}, "shares_within_0.3_eV_of_the_valence_band_top_percent": {"C 2p": 53, "Pd 4d": 34, "N 2p": 7, "Cl 3p": 3, "the rest": 3}, "shares_within_0.3_eV_of_the_conduction_band_bottom_percent": {"N 2p": 45, "C 2p": 42, "Pd 4d": 9, "Cl 3p": 1, "the rest": 3}, "shares_of_the_highest_filled_state_percent": {"C 2p": 62, "Pd 4d": 24, "N 2p": 9, "Cl 3p": 3, "the rest": 2}, "shares_of_the_lowest_empty_state_percent": {"N 2p": 48, "C 2p": 37, "Pd 4d": 10, "Cl 3p": 1, "H 1s": 1, "the rest": 3}}, "ground_state": {"method": "r²SCAN+rVV10", "program": "our DFT code", "energy_above_hull_meV_per_atom": 231, "magnetic_order": "none"}, "notes_on_the_results": {"notes": ["The remaining notes are on the crystal's structure and ground state.", "Its volume ends 5% smaller than in the measured structure from which it began. The calculation leaves out thermal and zero-point expansion.", "In our tests on crystals of molecules, so narrow a gap in r²SCAN+rVV10 was typically 25 to 40% narrower than HSE06's."]}, "run_times": {"this_property": ["Our DFT code, r²SCAN+rVV10 single point with density of states (68 atoms, 54 k-points, 312-point k-mesh for the density of states): 2.1 min on 16 vCPUs (AMD EPYC)."]}}